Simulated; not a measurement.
{"formula": "KNa2FeH6", "space_group": "P-1", "property": "refractive index and optical absorption", "method": {"name": "r²SCAN by independent particles, moved to HSE06's gap, without excitons, local fields, phonons or spin–orbit coupling", "program": "dft", "known_error": "We have no test on magnets, and in our tests on 54 other crystals with direct gaps over 1.2 eV, it missed the refractive index measured below the gap by 3% on average."}, "notes": ["HSE06 can open a false gap in a magnetic chalcogenide, pnictide or intermetallic compound of V, Cr, Fe, Co or Ni that is really a metal, or make a real gap far too wide: in one of our tests three times the measured one.", "The onsets share the error of HSE06's gap. In our tests on 44 magnetic insulators of 3d metals, HSE06 missed the measured gap, mostly an edge of absorption, by 0.7 eV on average, and was usually too wide.", "The remaining notes are on the crystal's structure and ground state.", "r²SCAN can choose the wrong magnetic order, or give one to a crystal that really has none.", "r²SCAN puts the magnetic metals Cr, Fe and Co too low in energy beside many of their compounds, so this crystal's energy above the hull may be too high."], "caution": "Some of these results are doubtful; see the notes after them.", "structure": {"cell": {"a": 5.309, "b": 5.399, "c": 5.521, "alpha": 63.2, "beta": 63.16, "gamma": 62.08}, "sites": [["K", "1a", 0, 0, 0], ["Na", "2i", 0.264, 0.263, 0.2785], ["Fe", "1h", 0.5, 0.5, 0.5], ["H", "2i", 0.2058, 0.4136, 0.644], ["H", "2i", 0.3296, 0.8033, 0.5707], ["H", "2i", 0.4606, 0.6429, 0.1897]], "relaxed_in": "r²SCAN", "starting_structure": "a calculated one from the Alexandria database"}, "values": {"refractive_index_at_long_wavelengths": 1.71, "electronic_permittivity": 2.93, "refractive_index_at_589_nm": 1.74, "refractive_index_at_589_nm_by_polarisation": {"at 58° from b": 1.74, "at 30° from a": 1.74, "nearly perpendicular to the ab plane": 1.75}, "birefringence_at_long_wavelengths": 0.015, "birefringence_at_589_nm": 0.016, "abbe_number": 30, "onset_of_direct_absorption_at_1_per_μm_eV": 3.64, "onset_above_band_gap_eV": 0.14, "onset_of_direct_absorption_at_10_per_μm_eV": 5.62, "direct_absorption_at_589_nm_per_μm": 0, "efficiency_of_an_ideal_solar_cell_0.5_μm_thick_by_direct_absorption_percent": 0.6}, "ground_state": {"method": "r²SCAN", "program": "dft", "energy_above_hull_meV_per_atom": 60, "magnetic_order": "antiferromagnetic"}, "notes_on_the_results": {"notes": ["Every transition is moved up by 2.23 eV, which makes the least direct gap 3.50 eV, as in HSE06. That is also its band gap, to within 0.02 eV.", "The transition across r²SCAN's least direct gap is forbidden or nearly so: its Kane energy 2|p|²/m is under 0.01 eV. No transition at that point up to 3.0 eV higher has a mean Kane energy of 1 eV.", "Some polarisation reaches 1 per μm at 3.58 eV, but from 3.86 to 4.74 eV none does, and only at 4.89 eV do they all. The first polarisation lies at 45° from a and the last nearly perpendicular to the bc plane, 18° apart. In between, the strongest absorption falls back to 0.00 per μm, at 4.00 eV.", "Up to 11 eV, the mean ε₂, smoothed by 0.1 eV, has peaks of 0.52 at 5.1 eV, 1.1 at 5.9 eV, 6.6 at 7.5 eV and 3.5 at 9.5 eV.", "The shift exceeds the gap that it corrects, so the strength of the absorption near the edge is uncertain. Where that absorption is strong, the index is uncertain too, even at long wavelengths. In a magnet one shift for all transitions is crude, and those within an ion's own shell, which colour many such crystals, are missing.", "A weaker band lies below the main absorption, and the onset at 1 per μm may be either's.", "The remaining notes are on the crystal's structure and ground state.", "The crystal's relaxation began in space group R-3 with 10 atoms in the primitive cell, and didn't keep that symmetry.", "Without a U, the gap in r²SCAN of a compound with moments on an open d shell can be several times too narrow."]}, "run_times": {"this_property": ["HSE06 single point with band energies (20 atoms, 32 k-points, bands at 1 k-point, spin-polarised): 65 s on 16 vCPUs (Intel Xeon).", "r²SCAN single point with independent-particle optics (20 atoms, 196 k-points, 114 bands, k·p interpolation between the k-points, spin-polarised): 70 s on 16 vCPUs (Intel Xeon).", "r²SCAN single point with independent-particle optics (20 atoms, 196 k-points, 1 k-point for the optics, 36 empty bands, spin-polarised): 61 s on 16 vCPUs (Intel Xeon).", "Together these used 52 vCPU-minutes."]}}